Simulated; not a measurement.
{"formula": "LaBiTe", "space_group": "Pnma", "property": "refractive index and optical absorption", "method": {"name": "r²SCAN with spin–orbit coupling, by independent particles, with the shift that would give HSE06's gap without the coupling, and without excitons, local fields or phonons", "program": "dft", "known_error": "In our tests it missed 15 measured gaps of compounds of Tl, Pb or Bi by 0.4 eV on average, mostly too low, and eight refractive indices were 4% too high."}, "notes": ["Each transition is smeared by 0.1 eV, which limits how well an onset is placed.", "r²SCAN misplaces the f levels of La, so the transitions from or to them are unreliable.", "The remaining notes are on the crystal's structure and ground state.", "The ground state's two gaps alone don't show whether spin–orbit coupling has inverted the bands.", "Without spin–orbit coupling, the gap in r²SCAN+rVV10 of a compound of Pb, Bi or Po can be far wider than the real one, as it is in PbTe and Bi₂Te₃.", "With spin–orbit coupling a gap in r²SCAN+rVV10 is usually too narrow, unless the bands are inverted, so it needn't be nearer the real one than the gap without."], "caution": "The crystal's structure or ground state is in some doubt; see the notes after the results.", "structure": {"cell": {"a": 8.122, "b": 4.439, "c": 10.893}, "sites": [["La", "4c", 0.2124, 0.25, 0.1555], ["Bi", "4c", 0.1119, 0.25, 0.4554], ["Te", "4c", 0.0871, 0.25, 0.8405]], "relaxed_in": "r²SCAN+rVV10", "starting_structure": "a guess, made by putting other elements into a known structure and scaling its cell"}, "values": {"refractive_index_at_long_wavelengths": 4.24, "electronic_permittivity": 17.9, "refractive_index_at_589_nm": 4.06, "refractive_index_at_589_nm_by_polarisation": {"along a": 4.59, "along b": 3.59, "along c": 4.12}, "birefringence_at_long_wavelengths": 0.963, "birefringence_at_589_nm": 1.007, "abbe_number": null, "onset_of_direct_absorption_at_1_per_μm_eV": 0.69, "onset_above_band_gap_eV": 0.35, "onset_of_direct_absorption_at_10_per_μm_eV": 1.22, "direct_absorption_at_589_nm_per_μm": 40, "efficiency_of_an_ideal_solar_cell_0.5_μm_thick_by_direct_absorption_percent": 5.8}, "ground_state": {"method": "r²SCAN+rVV10", "program": "dft", "energy_above_hull_meV_per_atom": 45, "magnetic_order": "none"}, "notes_on_the_results": {"notes": ["Every transition is moved up by 0.11 eV, which without the coupling would make the least direct gap 0.75 eV, as in HSE06. The coupling narrows r²SCAN's least direct gap by 0.20 eV, to 0.43 eV, which the shift makes 0.55 eV. It narrows r²SCAN's band gap by 0.10 eV, and the same change turns the 0.44 eV in HSE06 into 0.33 eV.", "Some polarisation reaches 1 per μm at 0.66 eV, and at 0.79 eV all of them do, a spread of 0.13 eV. By axis, it is first reached at 0.79 eV along a, 0.66 eV along b and 0.73 eV along c.", "Up to 8 eV, the mean ε₂, smoothed by 0.1 eV, has a peak of 16 at 2.9 eV.", "Light of 589 nm lies above the direct gap, so the index there is the real part of a complex one, which we haven't tested and which can change fast with the wavelength. The mean index doesn't rise from 656 nm to 486, where it is 4.30 and 3.78, so it has no Abbe number.", "Sunlight (AM1.5G) offers 68.2 mA/cm² above the band gap of 0.33 eV, of which a film 500 nm thick on a mirror, with no reflection at its front, absorbs 60.8 by direct transitions. With only the radiative loss of a perfect absorber with that gap, a film's efficiency would be 5.8%.", "Without the coupling, by the same functional and shift, absorption would reach 1 per μm at 1.02 eV, which is 0.58 eV above its band gap of 0.44 eV; the spread between polarisations would be 0.15 eV; at 589 nm the absorption would be 35 per μm and the index 4.80; a film's efficiency would be 8.3%.", "The onsets share the error of HSE06's gap. In our tests on 27 semiconductors to which it gave under 1 eV, HSE06 missed the measured gap by 0.2 eV on average.", "The remaining notes are on the crystal's structure and ground state.", "The crystal lies 45 meV per atom above another structure of this formula, one built by analogy with a form of LaSbTe, in space group P4/nmm."]}, "run_times": {"this_property": ["r²SCAN single point, 2 runs (12 atoms): 17 s (45 k-points) and 34 s (108 k-points) on 4 vCPUs (Intel Xeon).", "r²SCAN single point with band energies (12 atoms, 60 k-points, bands at 97 k-points): 32 s on 16 vCPUs (Intel Xeon).", "r²SCAN single point with band energies, 2 runs (12 atoms, 60 k-points): 26 s (bands at 14 k-points) and 28 s (bands at 7 k-points) on 4 vCPUs (Intel Xeon).", "HSE06 single point with band energies (12 atoms, 54 k-points, bands at 5 k-points): 54 s on 16 vCPUs (Intel Xeon).", "r²SCAN+SOC single point with band energies (12 atoms, 40 k-points, with a search for the band edges over many further k-points): 24 s on 16 vCPUs (Intel Xeon).", "r²SCAN+SOC ground state and band symmetries (12 atoms, 96 k-points): 4.8 min on 16 vCPUs (Intel Xeon).", "r²SCAN+SOC single point with independent-particle optics (12 atoms, 180 k-points, 1,440-point k-mesh for the optics, 400 bands): 27 min on 16 vCPUs (Intel Xeon).", "r²SCAN single point with independent-particle optics (12 atoms, 180 k-points, 1,440-point k-mesh for the optics, 200 bands): 77 s on 16 vCPUs (AMD EPYC).", "r²SCAN single point with independent-particle optics (12 atoms, 96 k-points, 48-point k-mesh for the optics, 200 bands, k·p interpolation between the k-points): 3.5 min on 4 vCPUs (Intel Xeon).", "Together these used 9.6 vCPU-hours."]}}